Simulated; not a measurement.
{"formula": "BaY2PdSe4", "space_group": "Cmcm", "property": "band gap under pressure", "method": {"name": "r²SCAN+rVV10, from cells of slightly less and more volume with the shape and atoms relaxed, at 0 K", "program": "dft", "known_error": "In our tests of r²SCAN on nine mostly stiff crystals without moments, the gap's dE/d ln V was on average 1.0 eV from the measured one and its dE/dP 7 meV per GPa, though a soft crystal's error per GPa can be many times that."}, "caution": "Some of these results are doubtful; see the notes after them.", "values": {"gap_slope_with_pressure_meV_per_GPa": -23.2, "gap_slope_with_log_volume_eV": 1.55, "least_direct_gap_slope_with_log_volume_eV": 0.95, "hydrostatic_bulk_modulus_GPa": 66.7}, "structure": {"cell": {"a": 4.157, "b": 13.868, "c": 14.262}, "sites": [["Ba", "4c", 0, 0.1182, 0.25], ["Y", "8f", 0, 0.367, 0.0718], ["Pd", "4c", 0, 0.8439, 0.25], ["Se", "4a", 0, 0, 0], ["Se", "4c", 0, 0.4508, 0.25], ["Se", "8f", 0, 0.2706, 0.6082]], "relaxed_in": "r²SCAN+rVV10", "starting_structure": "a calculated one from the Alexandria database"}, "ground_state": {"method": "r²SCAN+rVV10", "program": "dft", "energy_above_hull_meV_per_atom": 50, "band_gap_eV": 0.65, "magnetic_order": "none"}, "notes_on_the_results": {"notes": ["With 2% less and more volume (steps of 0.02 in ln V), and the shape and atoms relaxed, the pressure changes by +1.39 and −1.27 GPa, which is a bulk modulus of 66.7 GPa. Each 1% of volume changes a by 0.29%, b by 0.37% and c by 0.35%.", "The r²SCAN+rVV10 gap changes by −32 meV when squeezed and by +30 meV when stretched, so dE/d ln V is 1.55 eV and dE/dP is −23.2 meV per GPa.", "The least direct gap changes by −19 meV when squeezed and by +19 meV when stretched, so its dE/d ln V is 0.95 eV and its dE/dP is −14.2 meV per GPa.", "Its elastic constants didn't settle whether the structure is mechanically stable, and these results are for it with its symmetry kept.", "A slope of under 1 eV in the volume is within the method's error, so even its sign is unsure.", "The remaining notes are on the crystal's structure and ground state.", "At its size, the gap in r²SCAN+rVV10 is typically 20 to 40% too narrow, by our tests, and can be under half the real one."]}, "run_times": {"this_property": ["r²SCAN+rVV10 relaxation in a fixed cell, 6 runs (16 atoms, 96 k-points): from 18 s to 51 s (both of those: 4 steps) on 16 vCPUs, summing to 3.6 min.", "r²SCAN+rVV10 single point with band energies, 3 runs (16 atoms, 80 k-points, bands at 34 k-points): 8 to 18 s each on 16 vCPUs, summing to 42 s.", "Together these used 69 vCPU-minutes."]}}